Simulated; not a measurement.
{"formula": "C8H21O4PS", "space_group": "P-1", "property": "spin–orbit splittings at the band edges", "method": {"name": "r²SCAN with spin–orbit coupling", "program": "dft", "known_error": "In our tests on 11 semiconductors with no atom heavier than tellurium, r²SCAN's split-off energies were typically 5% under the measured ones (in Carrier and Wei, arXiv:cond-mat/0403409), while its gaps are usually too narrow, and its spin splittings have had only one test against measurement (Sakano et al., arXiv:1205.3005)."}, "notes": ["The bands, and so the gap, were made self-consistent with spin–orbit coupling, with no atom moved.", "The crystal has an inversion, which with time reversal keeps every level twofold, so no band's spins are split.", "Coordinates of k are in the reciprocal axes of the conventional cell.", "The remaining notes are on the crystal's structure and ground state.", "In a crystal of molecules, the gap in r²SCAN+rVV10 was typically 35 to 45% narrower than by G₀W₀ in our tests."], "structure": {"cell": {"a": 8.075, "b": 8.851, "c": 9.424, "alpha": 91.01, "beta": 109.32, "gamma": 112.65}, "sites": [["C", "2i", 0.1011, 0.2519, 0.1436], ["C", "2i", 0.0997, 0.3694, 0.4386], ["C", "2i", 0.155, 0.972, 0.7177], ["C", "2i", 0.2231, 0.6861, 0.842], ["C", "2i", 0.2174, 0.4305, 0.1307], ["C", "2i", 0.2755, 0.3372, 0.526], ["C", "2i", 0.2855, 0.0928, 0.8668], ["C", "2i", 0.3795, 0.72, 0.7747], ["H", "2i", 0, 0.1807, 0.0308], ["H", "2i", 0.0056, 0.3479, 0.5042], ["H", "2i", 0.0366, 0.0053, 0.655], ["H", "2i", 0.1256, 0.4961, 0.0884], ["H", "2i", 0.1423, 0.5525, 0.8337], ["H", "2i", 0.1414, 0.4974, 0.417], ["H", "2i", 0.1934, 0.1883, 0.1951], ["H", "2i", 0.2343, 0.9715, 0.6434], ["H", "2i", 0.2042, 0.0998, 0.9369], ["H", "2i", 0.2356, 0.2092, 0.5445], ["H", "2i", 0.2827, 0.7423, 0.9622], ["H", "2i", 0.2882, 0.4303, 0.0501], ["H", "2i", 0.319, 0.669, 0.6536], ["H", "2i", 0.3265, 0.5022, 0.2402], ["H", "2i", 0.354, 0.2166, 0.8419], ["H", "2i", 0.3517, 0.417, 0.6371], ["H", "2i", 0.3756, 0.3632, 0.466], ["H", "2i", 0.3991, 0.0566, 0.9329], ["H", "2i", 0.4681, 0.8524, 0.7883], ["H", "2i", 0.4744, 0.6619, 0.8334], ["H", "2i", 0.5, 0.8567, 0.4874], ["P", "2i", 0.0449, 0.7608, 0.7444], ["O", "2i", 0.0506, 0.7292, 0.268], ["O", "2i", 0.3112, 0.88, 0.1795], ["O", "2i", 0.289, 1.0064, 0.4001], ["O", "2i", 0.3729, 0.7685, 0.4192], ["S", "2i", 0.2478, 0.8505, 0.3078]], "relaxed_in": "r²SCAN+rVV10", "starting_structure": "a measured one from the Crystallography Open Database"}, "values": {"r²SCAN_gap_without_the_coupling_eV": 5.98, "r²SCAN_gap_with_the_coupling_eV": 5.98, "valence_top_at": "zone-boundary point k = (−0.5, 0.5, 0.5)", "conduction_bottom_at": "zone-boundary point k = (0.5, 0, 0)", "valence_spin_splitting_meV": 0, "valence_spin_splitting_coefficient_α_eV_Å": 0, "conduction_spin_splitting_meV": 0, "conduction_spin_splitting_coefficient_α_eV_Å": 0}, "ground_state": {"method": "r²SCAN+rVV10", "program": "dft", "energy_above_hull_meV_per_atom": 115, "magnetic_order": "none"}, "notes_on_the_results": {"notes": ["Without the coupling, neither edge is a threefold level that lies clear of the other bands, so no split-off energy is given.", "The remaining notes are on the crystal's structure and ground state.", "Its volume ends 5% smaller than in the measured structure from which it began. The calculation leaves out thermal and zero-point expansion."]}, "run_times": {"this_property": ["r²SCAN single point, 2 runs (70 atoms): 15 s (18 k-points) and 21 s (80 k-points) on 16 vCPUs (Intel Xeon).", "r²SCAN single point with band energies, 3 runs (70 atoms, 18 k-points): from 17 s (bands at 30 k-points) to 58 s (bands at 98 k-points) on 16 vCPUs (Intel Xeon), summing to 1.8 min.", "r²SCAN+SOC single point with band energies (70 atoms, 18 k-points, with a search for the band edges over many further k-points): 23 s on 16 vCPUs (Intel Xeon).", "Together these used 45 vCPU-minutes."]}}